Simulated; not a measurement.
{"film": "amorphous InGaZnO₄ of low density (4.75 g/cm³)", "defect": "one H in an oxygen vacancy", "series": "Single H atoms in oxygen vacancies in amorphous InGaZnO₄ of low density (4.75 g/cm³), from site to site", "method": "Plane-wave PAW DFT in our DFT code, at the one k-point (¼, ¼, ¼) and at the film's own fixed lattice. r²SCAN found the structures, with the middle of a smooth cutoff at 330 eV in the searches and then at 540 eV. HSE06, DD-PBE0 and HISS are single points at those structures, at 510 eV. DD-PBE0 has 1/ε∞ = 0.337 of exact exchange, by the film's calculated ε∞, and HISS is a double range-separated hybrid. An even number of electrons was relaxed without spin, and then tested for a lower magnetic state in r²SCAN, but in the hybrids only at saddles with a narrow gap. \"HSE06, relaxed\" is no single point, but has each structure converged again in HSE06. At each charge DFT relaxed starting structures about the site, and for a full shell that stayed there a learned potential proposed more. The lowest form at the site was taken, which needn't be the lowest in the cell. Where hops were searched, it then settled, step by step, into any lower minimum that it reaches with its electrons kept, either over less than 0.2 eV or, if that minimum is no hop away, by a way no higher than its lowest hop. Values are for the settled form unless they say otherwise. Only forms with the H on metal were searched, and a hydroxyl beside trapped electrons may lie lower. Further electrons count as the defect's if a metal within 4.2 Å of the H has a good share of them, so their trap may be a new bond beside it. Some starts at −1 moved metals or an O by 1 to 3 Å to make room for one, and how fast such a form arises is unknown. The learned potential followed up only the first round of those starts, and only where that gave a new or lower form. A formation energy has the Fermi level at the conduction edge, counts O from ½O₂ and H from ½H₂ at rest, and has Kumagai and Oba's correction for a charge's images. A level (q/q′) is the Fermi level at which those charges tie. Levels are counted from the same method's conduction edge in the perfect cell, with its atoms at rest, so a negative one is in the gap and a positive one in the band. That edge is at Γ, from a 2×2×2 mesh. Electrons that spread over more than a quarter of the atoms are the band's, and give no value. Atoms' shares and charges, lengths and harmonic wavenumbers are r²SCAN's. A free energy adds the ideal gas and three modes for each atom that comes or goes, and no other change in the film's vibrations or edges. To see whether the glass itself had relaxed, each full shell's form was undone, with any missing O put back in the best of up to 25 holes. A form one hop away wasn't, and may include such a gain. It's the end of one of the lowest few hops, and others may end lower. In, Ga and Zn count as bonded to O within 2.65, 2.35 and 2.5 Å, and to H within 2.45, 2.2 and 2.25. A bond to O is broken or made if it passes that by 0.15 Å on both sides. Coordinates are in Å from the O, the vacant site, the H or the middle of two H.", "film's_making": "The film is modelled by 8 cubic, periodic and stoichiometric cells of 168 atoms, with no surface and no hydrogen of their own. A learned potential cooled each from a melt, at 10 K/ps from 1,900 to 700 K, in a swollen box that it then released, which left it less dense, with wider voids. r²SCAN relaxed the cells to zero pressure, though a cube keeps a shear stress of about 1 GPa, and aged them: it put a vacancy (neutral, and +2) or a proton at each O, or a hydride beside each metal atom, relaxed, undid that and relaxed again, and kept any form that was over 0.04 eV lower with no O–O or metal–metal bond. A wider search can still find lower ones. A sputtered or ALD film isn't made so, and its structure may differ.", "known_errors": "At 34 sites r²SCAN's search was repeated with twice the effort and another seed. Of their 60 forms, 49 kept their energy within 0.05 eV. Seven came out lower, by up to 0.4 eV (about 30% of r²SCAN's gap), and four higher, by up to 0.75. Forms in five compositions were relaxed again in cells eight times as large, in r²SCAN at the lower cutoff and with no new search. Some bare vacancies then gave their electrons to the band, and fell by 0.4 to 1.5 eV (30% of r²SCAN's gap or more), so the small cell can hold forms that a film wouldn't. They were all three neutral ones whose filled level lay within 0.3 eV of the conduction edge, three of 13 from there to 0.7, and seven of nine at +1 within 0.6, but none of 13 deeper forms. With electrons kept at the defect, 39 levels moved by 0.05 eV (root mean square; 4% of that gap), and 81 formation energies by 0.06, but 20 others, in which more than five atoms move over 0.5 Å, by 0.18 (15%). At the same structures, 16 r²SCAN levels differed in VASP by 0.04 eV, and 40 formation energies by 0.07 (root mean squares; 3 and 5% of the gap). From each method's conduction edge, 29 levels lay on average 0.57 eV higher in r²SCAN than in the RPA with G₀W₀'s edge, and 0.40 higher in HSE06 (19 and 14% of G₀W₀'s gap). DD-PBE0's and HISS's differed from the RPA's by 2 and 5% of it (root mean squares), though their gaps are 17% wider. Those tests were made before starts that rearrange the film were added at −1. With about twice the starts, that form's energy then stayed within 0.05 eV at 11 of 16 sites, fell at two, by up to 0.7 eV (about half of r²SCAN's gap), and rose at three, by up to 0.5. In cells eight times as large, 20 forms with two electrons trapped beside one H were relaxed again too. Five of the nine whose filled level lay over r²SCAN's conduction edge or within 0.3 eV of it gave them to the band, but none of 11 deeper ones. With their electrons kept, their levels moved by 0.05 eV (root mean square; 3% of r²SCAN's gap). ", "lab_check": "We found no measured thermodynamic level or formation energy of this defect in an amorphous film, so those and their trends with composition are unchecked. In crystalline ZnO, r²SCAN makes H on an O site a shallow donor, as is observed. Five of hydrogen's harmonic wavenumbers in crystalline ZnO and In₂O₃ were 5.3% from measured ones in r²SCAN (root mean square, with the stretches' anharmonicity taken out), which just misses our bar of 5%. This defect's two were 8% low and 5% high. HSE06's gap of amorphous InGaZnO₄ is 21% under measured ones, and DD-PBE0's and HISS's are 8 to 9% over.", "cell": {"atoms": "In24 Ga24 Zn24 O96", "side_Å": 13.74, "film's_density_g/cm³": 4.75}, "site": "cell 7, site 149 (InGaZn), an O that was chosen at random, apart from its cell's others", "that_O_in_the_perfect_film": {"its_metals_(and_how_many_O_each_has)": "Ga at 1.86 Å (4 O), Zn at 1.96 Å (4 O), In at 2.02 Å (4 O)", "Bader_charge_e": -1.29, "electron's_potential_energy_over_the_mean_at_O_eV": -0.36, "atoms_within_3.5_Å_xyz": "O 0.00 0.00 0.00; Ga 0.21 1.83 -0.28; Zn -0.37 -0.61 1.82; In -0.22 -1.44 -1.40; O 0.18 1.07 2.56; O 0.11 2.34 -2.05; O 1.80 2.56 0.24; O 0.25 -0.55 -3.16; O -1.05 3.07 0.27; O -2.33 -1.11 2.05; O 0.04 -3.34 -0.62"}, "cell's_gap_eV": {"r²SCAN": 1.6, "HSE06": 2.69, "DD-PBE0": 4.22, "HISS": 3.55, "HSE06, relaxed": 2.76}, "calculated_static_permittivity_in_the_correction": 8.0, "charges": [{"charge": "+1", "starting_structures": "28", "hydrogen_is": "H on metal", "hydrogen": [{"nearest_O_Å": 2.773, "its_metals": "Zn at 1.74 Å (3 O), In at 1.77 Å (3 O)", "Bader_charge_e": -0.37}], "from_the_chosen_site_Å": 0.5, "film's_change": {"furthest_move": "Ga by 1.55 Å", "move_over_0.5_Å": "1 Ga, 3 O and 1 Zn", "bonds_made": "1 Ga–O"}, "atoms_within_3.5_Å_xyz": "H 0.00 0.00 0.00; Zn -0.29 -0.26 1.69; In -0.14 -1.04 -1.43; O 0.15 1.44 2.36; O -2.20 -0.68 1.95; O 1.87 2.45 -0.02; O 0.20 -2.99 -0.77; O 0.38 -1.93 2.49; O 0.39 -0.15 -3.18", "H's_wavenumbers_cm⁻¹": [1710, 824, 379], "formation_energy_eV": {"r²SCAN": 3.66, "HSE06": 3.86, "DD-PBE0": 4.57, "HISS": 4.46, "HSE06, relaxed": 3.87}, "of_which_the_images'_correction_in_r²SCAN_eV": 0.15, "a_lower_form_one_hop_away": {"hop": "from H on metal to a hydroxyl", "barrier_in_r²SCAN_eV": 1.04, "formation_energy_eV": {"r²SCAN": 2.91, "HSE06": 2.97, "DD-PBE0": 3.72, "HISS": 3.68, "HSE06, relaxed": 3.0}}, "to_add_for_a_free_energy_eV": {"for its O, against 0.2 bar of O₂": {"100 °C": -0.38}, "for its H, against 0.05 bar of H₂": {"100 °C": 0.29}, "note": "Those two gases can't be in equilibrium together. In H₂, water sets a far lower potential for O, which wasn't calculated."}}, {"charge": "0", "starting_structures": "11, of which 4 gave electrons to the conduction band", "hydrogen_is": "H on metal", "hydrogen": [{"nearest_O_Å": 2.699, "its_metals": "Ga at 1.62 Å (3 O), In at 2.19 Å (3 O)", "Bader_charge_e": -0.41}], "trapped_electrons": {"of_the_highest_filled_level": "In with 3 O has 24% (and gains 0.53 e), Zn with 3 O has 10% (and gains 0.15 e), Ga with 3 O has 5% (and gains 0.24 e)", "closest_of_those_metals": "In–Zn at 3.00 Å, against 3.33 in the perfect film"}, "from_the_chosen_site_Å": 0.66, "film's_change": {"furthest_move": "Ga by 0.40 Å"}, "trapped_electrons'_Kohn–Sham_level_eV": {"r²SCAN": -0.63, "HSE06": -1.24, "DD-PBE0": -2.58, "HISS": -1.81, "HSE06, relaxed": -1.14}, "formation_energy_eV": {"r²SCAN": 4.08, "HSE06": 4.07, "DD-PBE0": 4.21, "HISS": 4.44, "HSE06, relaxed": 4.07}}, {"charge": "−1", "starting_structures": "58, of which 3 gave electrons to the conduction band, 8 trapped their charge elsewhere in the film and 2 went to another place or bonding", "hydrogen_is": "H on metal", "hydrogen": [{"nearest_O_Å": 2.616, "its_metals": "Ga at 1.54 Å (3 O)", "Bader_charge_e": -0.41}], "trapped_electrons": {"of_the_highest_filled_level": "In with 3 O has 24% (and gains 0.82 e), Zn with 3 O has 15% (and gains 0.32 e)", "closest_of_those_metals": "In–Zn at 2.62 Å, against 3.33 in the perfect film"}, "from_the_chosen_site_Å": 1.23, "film's_change": {"furthest_move": "Ga by 0.56 Å", "move_over_0.5_Å": "1 Ga and 1 O"}, "atoms_within_3.5_Å_xyz": "H 0.00 0.00 0.00; Ga -0.40 1.48 -0.20; In -1.36 -2.04 -0.70; O 1.07 2.33 0.53; Zn -1.40 -1.48 1.86; O -0.66 1.96 -1.96; O -0.82 0.18 2.74; O -0.73 -1.35 -2.64; Zn 2.73 1.38 0.23; O -1.86 2.44 0.41; In 0.84 1.55 2.60", "H's_wavenumbers_cm⁻¹": [1960, 649, 528], "trapped_electrons'_Kohn–Sham_level_eV": {"r²SCAN": -0.46, "HSE06": -1.09, "DD-PBE0": -2.39, "HISS": -1.6, "HSE06, relaxed": -1.09}, "formation_energy_eV": {"r²SCAN": 3.87, "HSE06": 3.61, "DD-PBE0": 3.12, "HISS": 3.65, "HSE06, relaxed": 3.58}, "of_which_the_images'_correction_in_r²SCAN_eV": 0.1, "to_add_for_a_free_energy_eV": {"for its O, against 0.2 bar of O₂": {"100 °C": -0.38}, "for its H, against 0.05 bar of H₂": {"100 °C": 0.31}, "note": "Those two gases can't be in equilibrium together. In H₂, water sets a far lower potential for O, which wasn't calculated."}}], "level_(+1/−1)_from_the_conduction_edge_eV": {"r²SCAN": 0.1, "HSE06": -0.12, "DD-PBE0": -0.72, "HISS": -0.4, "HSE06, relaxed": -0.15}, "that_level_with_the_lower_forms_one_hop_away_eV": {"r²SCAN": 0.48, "HSE06": 0.32, "DD-PBE0": -0.3, "HISS": -0.02, "HSE06, relaxed": 0.29}, "stable_charge_at_the_conduction_edge,_before_any_hop": {"r²SCAN": "+1", "HSE06": "−1", "DD-PBE0": "−1", "HISS": "−1", "HSE06, relaxed": "−1"}, "those_methods_agree_on_it": false, "formation_energy_of_this_site's_vacancy_with_no_H,_before_any_settling_elsewhere,_by_charge_eV": {"+2": {"r²SCAN": 4.86, "HSE06": 5.38, "DD-PBE0": 6.82, "HISS": 6.52, "HSE06, relaxed": 5.42}, "0": {"r²SCAN": 3.38, "HSE06": 3.24, "DD-PBE0": 3.41, "HISS": 3.62, "HSE06, relaxed": 3.24}}, "energy_of_filling_it_from_H₂,_for_each_H,_with_electrons_at_the_conduction_edge_eV": {"from charge 0 to +1": {"r²SCAN": 0.28, "HSE06": 0.62, "DD-PBE0": 1.17, "HISS": 0.83, "HSE06, relaxed": 0.63}, "from charge +2 to +1": {"r²SCAN": -1.19, "HSE06": -1.52, "DD-PBE0": -2.25, "HISS": -2.06, "HSE06, relaxed": -1.55}}, "notes": ["At charge −1, a start whose charge was trapped further off, and so doesn't count as this defect's, lay 0.2 eV lower in the search.", "In HSE06 and relaxed HSE06, the other charge is the stable one after that hop."], "note_on_the_runs": "A run of rough relaxations has up to four, with the time of all and the steps of the longest.", "run_times": ["rough r²SCAN relaxations of a search, in our DFT code, 23 runs (168 atoms): 78 to 1,019 s each on 8 vCPUs (AMD EPYC).", "relaxations with a learned potential, and not DFT, 2 runs (168 atoms): 6 to 7 s each on one shared H100.", "rough r²SCAN relaxations of a search, in our DFT code, 20 runs (168 atoms): 220 to 2,956 s each on 4 vCPUs (AMD EPYC, Intel Xeon).", "r²SCAN relaxation and single point, in our DFT code, 3 runs (168 atoms): 234 to 679 s each on 8 vCPUs (AMD EPYC, Intel Xeon).", "single points in HSE06, DD-PBE0, HISS, with the search for lower states, in our DFT code, 4 runs (168 atoms): 42 to 157 s each on one H200.", "HSE06 relaxation and single point, in our DFT code, 4 runs (168 atoms): 26 to 60 s each on one H200.", "r²SCAN force constants by finite differences, in our DFT code, 3 runs (168 atoms): 268 to 323 s each on 8 vCPUs (AMD EPYC).", "the molecule O₂ in each method, in our DFT code (2 atoms): 75 s on one H200.", "the molecule H₂ in each method, in our DFT code (2 atoms): 55 s on one H200.", "rough r²SCAN relaxations of a search, in our DFT code (168 atoms): 10 s on one H200.", "r²SCAN relaxation and single point, in our DFT code (168 atoms): 15 s on one H100.", "single points in r²SCAN, HSE06, DD-PBE0, HISS, with the search for lower states, in our DFT code (168 atoms): 132 s on one H200.", "single points in HSE06, with the search for lower states, in our DFT code (168 atoms): 40 s on one H200."]}